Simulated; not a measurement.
{"formula": "SrHf3As4", "space_group": "P6_3/mmc", "property": "Bader charges", "method": {"name": "r²SCAN, with Bader's analysis of the density", "program": "our DFT code", "known_error": "In our tests on over 100 crystals, our DFT code's and VASP's mean charges of an element differed by 0.01 e in the median, and by about 0.3 e at most, in perchlorates, where our DFT code's match a calculation with all the electrons."}, "notes": ["Sites are numbered by element in the order of the structure's list, and are given only where an element's atoms differ by 0.05 e or more.", "A Bader charge is not an oxidation state: in a salt it's usually smaller, and in an alloy it also counts how the atoms share the space.", "Our own script averages the atoms' charges, and gives any maximum of the density on a bond between two like atoms of a non-metal or metalloid to those atoms.", "Electrons between the atoms, as in an electride, count as an atom's unless the density has a maximum there.", "The values leave out spin–orbit coupling."], "values": {"mean_charges_e": {"Sr": 1.37, "Hf": 1.78, "As": -1.68}, "charges_of_unlike_sites_e": {"Hf1": 1.72, "Hf2": 1.81, "As1": -1.63, "As2": -1.72}, "mean_basin_volumes_Å3": {"Sr": 19.3, "Hf": 14.3, "As": 28.3}}, "structure": {"cell": {"a": 3.907, "c": 26.55}, "sites": [["Sr", "2c", "1/3", "2/3", 0.25], ["Hf", "2a", 0, 0, 0], ["Hf", "4f", "1/3", "2/3", 0.615], ["As", "4e", 0, 0, 0.1716], ["As", "4f", "1/3", "2/3", 0.0573]], "relaxed_in": "r²SCAN", "starting_structure": "a calculated one from the Alexandria database"}, "ground_state": {"method": "r²SCAN", "program": "our DFT code", "energy_above_hull_meV_per_atom": 47, "magnetic_order": "none"}, "run_times": {"this_property": ["Our DFT code, r²SCAN single point with Bader charges (16 atoms, 338 k-points): 1.8 min on 4 vCPUs (Intel Xeon)."]}}